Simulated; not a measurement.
{"material": "amorphous Hf₉₄Ti₆ oxide", "nominal_atomic_percent": {"Hf": 31.33, "O": 66.67, "Ti": 2.0}, "how_its_cells_were_made": "The learned potential PET-MAD-S 1.6 cooled 6 melts of about 99 atoms (starting temperature 4300 to 4500 K) at 95 to 280 K/ps, with its pressure corrected to DFT's, to 45% of their starting temperature, and then to 300 K in a few ps. VASP, in r²SCAN+rVV10 without spin, then relaxed each glass's atoms and volume at 0 K. Springs kept the hot anions from pairing. So fast a quench leaves more disorder than a real glass has, and the composition may really crystallise or unmix.", "cell": "Number 5 of 6. One cell's values scatter about the glass's.", "atoms_in_the_cell": {"Hf": 31, "O": 66, "Ti": 2}, "structure": {"method": "A learned potential's quench, last relaxed in r²SCAN+rVV10 by our DFT code.", "cubic_cell_side_angstrom": 10.748, "positions_angstrom": {"Hf": [[1.75, 5.03, 7.44], [4.02, 6.74, 4.96], [4.79, 5.28, 9.12], [6.2, 8.73, 7.72], [6.8, 8.63, 4.48], [9.3, 10.11, 5.75], [3.01, 9.9, 6.45], [9.82, 10.23, 0.53], [7.39, 5.16, 2.91], [1.19, 4.88, 4.17], [7.13, 7.18, 10.63], [7.99, 2.38, 1.32], [9.78, 7.92, 2.72], [9.99, 4.94, 0.74], [8.11, 4.22, 8.82], [8.82, 2.59, 5.03], [1.36, 1.81, 5.22], [4.38, 2.24, 0.74], [4.2, 10.29, 3.54], [6.86, 10.19, 1.2], [9.53, 6.44, 5.63], [3.25, 8.09, 9.2], [8.14, 1.03, 8.71], [0.64, 10.56, 8.52], [0.68, 2.46, 10.65], [4.59, 3.33, 4.09], [5.88, 1.09, 6.02], [6.7, 5.13, 6.1], [4.42, 7.39, 1.8], [9.75, 7.49, 8.62], [2.59, 4.89, 1.07]], "O": [[3.26, 6.75, 0.21], [8.38, 4.64, 5.01], [8.38, 8.59, 1.22], [10.02, 2.92, 1.27], [8.39, 5.86, 7.34], [3.36, 3.96, 8.3], [8.65, 0.5, 1.81], [7.55, 2.55, 9.89], [10.74, 3.27, 4.4], [6.01, 4.45, 7.79], [7.79, 0.79, 5.35], [1.16, 4.59, 10.5], [0.5, 6.28, 8.38], [6.56, 0.15, 7.78], [7.79, 2.98, 3.27], [0.35, 9.0, 1.72], [4.96, 1.37, 4.15], [10.44, 9.06, 9.64], [2.73, 5.34, 5.6], [6.04, 3.1, 5.64], [2.91, 8.26, 5.37], [5.04, 7.96, 3.68], [9.1, 6.1, 2.24], [9.11, 6.42, 10.27], [8.37, 2.77, 7.25], [1.86, 8.98, 7.96], [6.31, 10.03, 3.11], [3.33, 5.94, 2.93], [1.73, 1.44, 9.14], [4.35, 1.78, 9.55], [1.61, 2.96, 6.84], [4.29, 4.28, 0.02], [8.88, 9.15, 3.99], [3.92, 1.18, 6.82], [0.8, 0.62, 1.01], [7.72, 8.16, 8.9], [9.85, 3.83, 9.61], [9.55, 10.74, 7.62], [10.23, 0.99, 4.98], [6.75, 5.39, 9.89], [2.42, 2.82, 1.04], [7.55, 9.04, 6.25], [6.2, 1.32, 1.08], [0.24, 5.2, 6.01], [6.23, 6.39, 1.72], [7.9, 10.47, 10.2], [5.63, 8.67, 0.65], [2.57, 3.19, 4.11], [7.78, 6.85, 4.33], [5.59, 5.21, 4.35], [9.94, 8.18, 6.61], [3.12, 8.89, 2.38], [5.67, 7.08, 6.26], [2.46, 9.56, 10.42], [5.13, 9.9, 5.5], [3.21, 6.39, 8.12], [1.29, 0.27, 6.68], [10.06, 1.01, 9.83], [0.83, 5.11, 2.18], [0.07, 6.83, 4.09], [3.62, 0.51, 1.75], [5.31, 7.35, 9.22], [5.1, 3.47, 2.26], [2.59, 0.19, 4.56], [4.3, 9.35, 8.02], [7.94, 4.37, 1.11]], "Ti": [[2.12, 10.09, 1.29], [3.2, 2.15, 8.22]]}}, "density": {"method": "The volume that VASP's r²SCAN+rVV10 gave after the learned potential's quench.", "known_error": "It was 4% from the measured density (root mean square) in 45 oxide glasses and dense films.", "g_per_cm3": 8.94}, "thermal_conductivity": {"method": "Calculated by the harmonic theory of Allen and Feldman, in r²SCAN+rVV10 without spin, by our plane-wave PAW DFT code. That relaxed the cell's atoms again at its volume, to 0.003 eV/Å, and found its force constants by perturbation theory, at 500 eV and Γ. They were interpolated to 4×4×4 wavevectors, with the long-ranged forces of the Born charges. A mode's diffusivity sums its couplings to the others by the heat flux, and we gave that sum's delta function a Gaussian's standard deviation of 1.1 meV, which is four spacings of the lower half of the modes. The modes have Bose–Einstein statistics, and the structure is frozen at every temperature. Anharmonicity, the long free paths of sound waves, any electrons' heat and a film's interfaces are left out.", "known_error": "It usually reads low, and it failed its check on films. For about 55 bulk oxide glasses at room temperature, it gave a median 0.8 of the measured value, and 0.65 to 1.1 for eight in ten. About a quarter of those were measured as diffusivities, which we multiplied by our own heat capacities. For 19 oxide and nitride films the median was 0.8 too, but that range was 0.5 to 1.6, and it predicted the changes between one laboratory's films no better than assuming none. In–Zn and In–Ga–Zn oxides read 0.45 to 0.75, and no oxide of Hf or Zr could be checked. Other temperatures are nearly unchecked, and the cold values can be much lower still, as Si₃N₄'s was at 100 K.", "at_300_k_w_per_m_k": 0.83, "along_x_y_and_z_at_300_k_w_per_m_k": [0.806, 0.856, 0.829], "by_temperature_w_per_m_k": {"100 K": 0.403, "150 K": 0.557, "200 K": 0.677, "250 K": 0.765, "300 K": 0.83, "400 K": 0.912, "500 K": 0.959, "600 K": 0.986}}, "dielectric_response": {"method": "Perturbation theory in r²SCAN+rVV10 by our DFT code, on a shifted 2×2×2 mesh, with the ions' part from the harmonic modes at Γ. One soft mode can dominate that part in a cell.", "known_error": "These weren't themselves checked against measurements. In 356 oxide cells both constants were a median 2% above those of a method in VASP, whose static constant erred by about 25% against measured oxides. That one was 1.6 to 1.8 times too high for five of nine films with much La or Zr, and only 0.4 to 0.6 of the four highest measured constants, those of Nb₂O₅, SrTa₂O₆, LaLuO₃ and a bismuth borate.", "electronic_dielectric_constant": 4.37, "static_dielectric_constant": 20.4, "mean_born_charges_e": {"Hf": 5.04, "O": -2.51, "Ti": 4.66}}, "notes_on_the_results": {"remarks": ["2 of the 6 melts showed Bragg peaks at first, and ended amorphous only when cooled again, faster."]}, "run_times": ["r²SCAN+rVV10 relaxation, perturbation theory with a field and Allen–Feldman sums in our DFT code (99 atoms): 1,352 s on 16 vCPUs (AMD EPYC)."]}